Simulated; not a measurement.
{"formula": "Sc2Zn6Si3", "space_group": "P-62m", "property": "plasma frequency and Fermi velocity", "method": {"name": "r²SCAN", "program": "The DFT code and BoltzTraP2 26.3.1", "known_error": "In our tests on 28 metals, its plasma frequencies missed the measured ones by 13% in the median and were mostly too high, most of all in the magnets Fe and FeSn, at 1.7 and 2.6 times the measured."}, "notes": ["BoltzTraP2 interpolated the bands from 108 irreducible k-points. The sums over the Fermi surface are at 300 K, without spin–orbit coupling. The plasma frequency is Drude's, unscreened. All electrons are taken to have one mean free path λ, which isn't calculated. Correlations that make electrons heavier are left out."], "values": {"plasma_frequency_eV": 2.22, "rms_fermi_velocity_1e5_m_per_s": 3.91, "resistivity_times_mean_free_path_1e-16_ohm_m2": 41.7, "lowest_plasma_frequency_eV": 2.07, "highest_plasma_frequency_eV": 2.48, "resistivity_times_mean_free_path_along_best_axis_1e-16_ohm_m2": 34.5, "resistivity_times_mean_free_path_along_worst_axis_1e-16_ohm_m2": 46.5}, "structure": {"cell": {"a": 7.287, "c": 3.866}, "sites": [["Sc", "2c", "1/3", "2/3", 0], ["Zn", "3f", 0.1956, 0, 0], ["Zn", "3g", 0.7082, 0, 0.5], ["Si", "3g", 0.3863, 0, 0.5]], "relaxed_in": "r²SCAN", "starting_structure": "a calculated one from the Alexandria database"}, "ground_state": {"method": "r²SCAN", "program": "dft", "energy_above_hull_meV_per_atom": 47, "magnetic_order": "none"}, "notes_on_the_results": {"notes": ["The plasma frequency is 2.07 eV in the ab plane and 2.48 along c, with a root mean square of 2.22. On their own k-mesh, these sums have 0.20 states per eV and atom at the Fermi level.", "The resistivity times λ is 46.5 × 10⁻¹⁶ Ω m² in the ab plane and 34.5 along c, with a harmonic mean of 41.7."]}, "run_times": {"this_property": ["r²SCAN single point with band energies (11 atoms, 360 k-points, bands at 56 k-points): 22 s on 4 vCPUs (AMD EPYC).", "r²SCAN single point with band energies, 2 runs (11 atoms, 360 k-points): 11 s (bands at 108 k-points) and 19 s (bands at 320 k-points) on 16 vCPUs (AMD EPYC).", "BoltzTraP2, band interpolation and Boltzmann transport, 2 runs (11 atoms, 4 bands): 3 s (56 irreducible k-points) and 4 s (108 irreducible k-points) on 4 vCPUs (AMD EPYC).", "Together these used 9.9 vCPU-minutes."]}}